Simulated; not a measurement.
{"formula": "Sc2InGe2", "space_group": "P4/mbm", "property": "Bader charges", "method": {"name": "r²SCAN, with Bader's analysis of the density", "program": "our DFT code", "known_error": "In our tests on over 100 crystals, our DFT code's and VASP's mean charges of an element differed by 0.01 e in the median, and by about 0.3 e at most, in perchlorates, where our DFT code's match a calculation with all the electrons."}, "notes": ["A Bader charge is not an oxidation state: in a salt it's usually smaller, and in an alloy it also counts how the atoms share the space.", "Our own script averages the atoms' charges, and gives any maximum of the density on a bond between two like atoms of a non-metal or metalloid to those atoms.", "Electrons between the atoms, as in an electride, count as an atom's unless the density has a maximum there."], "values": {"mean_charges_e": {"Sc": 1.48, "In": -0.26, "Ge": -1.35}, "mean_basin_volumes_Å3": {"Sc": 12.2, "In": 25.0, "Ge": 24.7}}, "structure": {"cell": {"a": 7.075, "c": 3.946}, "sites": [["Sc", "4g", 0.1764, 0.6764, 0], ["In", "2b", 0, 0, 0.5], ["Ge", "4h", 0.3759, 0.8759, 0.5]], "relaxed_in": "r²SCAN", "starting_structure": "a calculated one from the Alexandria database"}, "ground_state": {"method": "r²SCAN", "program": "our DFT code", "energy_above_hull_meV_per_atom": 70, "magnetic_order": "none"}, "run_times": {"this_property": ["Our DFT code, r²SCAN single point with Bader charges (10 atoms, 448 k-points): 19 s on 4 vCPUs (Intel Xeon)."]}}